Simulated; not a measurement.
{"formula": "Y4Ir3Au", "space_group": "P4/mmm", "property": "Mössbauer parameters", "of": {"nucleus": "197Au"}, "method": {"name": "r²SCAN", "program": "dft", "known_error": "In our tests on ten salts, and no alloy, its splittings missed the measured ones by 0.4 mm/s on average, and by as much where they were small."}, "notes": ["The parameters are for atoms at rest. They are calculated with harder PAW data than usual. Velocities are for the γ ray of 77.3 keV. The splitting has the sign of eQVzz, for the ground level's tabulated quadrupole moment Q of +547 mb (Stone, IAEA, INDC(NDS)-0833, 2021).", "The hyperfine field rests on the calculated magnetic order, leaves out its orbital and dipolar parts, which can be as large, and isn't given as a value. It has hardly been tested at this nucleus, and may be several times off.", "Spin–orbit coupling is left out, which can move the gradients at and beside Ir and Au. In our tests it moved some heavy elements' by next to nothing, and Bi's in Bi₂Se₃ by over half.", "The line was fitted to shifts from −1.47 to +2.45 mm/s, so one outside that range may be further off.", "The remaining notes are on the crystal's structure and ground state.", "The magnetic orders were compared without spin–orbit coupling, which is strong on Ir, and can change which is lowest."], "caution": "Some of these results are doubtful; see the notes after them.", "values": {"sites": {"Au": {"isomer_shift_mm_per_s": null, "contact_hyperfine_field_T": null}}}, "structure": {"cell": {"a": 4.889, "c": 6.916}, "sites": [["Y", "4i", 0, 0.5, 0.2444], ["Ir", "1a", 0, 0, 0], ["Ir", "1b", 0, 0, 0.5], ["Ir", "1c", 0.5, 0.5, 0], ["Au", "1d", 0.5, 0.5, 0.5]], "relaxed_in": "r²SCAN", "starting_structure": "a calculated one from the Alexandria database"}, "ground_state": {"method": "r²SCAN", "program": "dft", "energy_above_hull_meV_per_atom": 23, "magnetic_order": "ferromagnetic", "kind_of_order_is_decided_in_this_method": false}, "notes_on_the_results": {"notes": ["The run for the nuclei lost most of the crystal's weak moments, so its values aren't those of the magnetic state.", "At Au the isomer shift comes out as +6.38 mm/s.", "At Au the calculation gives a quadrupole splitting of +0.06 mm/s, from Vzz = +0.53 along c and η = 0 (a coarser mesh of k-points changes it by 0.12 mm/s), with Vzz in 10²¹ V/m². The mesh changes the quadrupole splitting by more than its size, so it isn't given as a value.", "At Au the calculation gives a contact hyperfine field of +7.1 T, counted as positive along the crystal's net spin moment.", "By Löwdin's projections, Au's d orbitals hold 9.59 electrons, and dxy + dx²−y² − (dxz + dyz)/2 − dz² is 0.00, with z along the axis of Vzz. These counts move charge from anions to cations, so they compare only between sites with like neighbours, and to about 0.03 electron. A positive imbalance makes Vzz more positive, but uneven p orbitals, which aren't counted, often outweigh it.", "The isomer shift is against a source in Pt, from the density at the nucleus by a straight line that is fitted to the measured shifts of 12 sites. It misses those by nearly a fifth of their range, so the shift isn't given as a value.", "The remaining notes are on the crystal's structure and ground state.", "The crystal lies 23 meV per atom above another structure of this formula, one built by analogy with a form of Y₄Ag₃Au, in space group P4/mmm too but with its atoms arranged differently.", "The magnetic order is undecided, since the lowest states are too close to rank with confidence. DFT often gives a metal weak moments that the real one lacks, so this one's may not be real."]}, "run_times": {"this_property": ["r²SCAN single point with electric field gradients, 2 runs (8 atoms, spin-polarised, 800 eV cutoff): 2.3 min (2,304 k-points) and 3.2 min (1,134 k-points) on 16 vCPUs.", "r²SCAN single point (8 atoms, 490 k-points, spin-polarised): 1.9 min on 4 vCPUs (Intel Xeon).", "Together these used 96 vCPU-minutes."]}}